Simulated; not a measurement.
{"formula": "V2P4S13", "space_group": "P-1", "property": "surface energy and band edges", "of": {"face": "(0 1 1)", "termination": "half a plane of S, with 2 S at 1.55 Å, half a plane of S at 1.76 Å and S at 1.95 Å beneath it as cut"}, "method": {"name": "r²SCAN+rVV10 on a slab", "program": "dft"}, "notes": ["The cut isn't flat, but goes round some atoms.", "The cut breaks 1.7 P–S (2.13 Å) bonds per nm², for the two new faces together.", "The slab is bare and stoichiometric. A learned potential (PET-OMat) chose its cut and starting positions, from which r²SCAN+rVV10 relaxed it, with its middle held.", "The remaining notes are on the crystal's structure and ground state.", "Without a U, the gap in r²SCAN+rVV10 of a compound with moments on an open d shell can be several times too narrow.", "r²SCAN+rVV10 can choose the wrong magnetic order, or give one to a crystal that really has none."], "caution": "Some of these results are doubtful; see the notes after them.", "values": {"surface_energy_J_per_m2": null, "ionisation_energy_eV": null, "electron_affinity_eV": null}, "structure": {"cell": {"a": 9.112, "b": 9.717, "c": 11.637, "alpha": 72.34, "beta": 69.34, "gamma": 69.78}, "sites": [["V", "2i", 0.1021, 0.0034, 0.1122], ["V", "2i", 0.3953, 0.4976, 0.3889], ["P", "2i", 0.0027, 0.257, 0.8937], ["P", "2i", 0.2594, 0.4286, 0.2228], ["P", "2i", 0.2761, 0.0659, 0.2523], ["P", "2i", 0.3744, 0.7677, 0.4789], ["S", "2i", 0.0263, 0.1788, 0.7432], ["S", "2i", 0.0363, 0.1344, 0.2849], ["S", "2i", 0.0747, 0.5069, 0.1284], ["S", "2i", 0.1547, 0.8464, 0.9587], ["S", "2i", 0.1739, 0.3904, 0.408], ["S", "2i", 0.1962, 0.7069, 0.456], ["S", "2i", 0.2062, 0.2066, 0.9434], ["S", "2i", 0.3591, 0.999, 0.4155], ["S", "2i", 0.3679, 0.9133, 0.1431], ["S", "2i", 0.3809, 0.7335, 0.6552], ["S", "2i", 0.4006, 0.2339, 0.1472], ["S", "2i", 0.4164, 0.5551, 0.1672], ["S", "2i", 0.4126, 0.3674, 0.612]], "relaxed_in": "r²SCAN+rVV10", "starting_structure": "a measured one from the Crystallography Open Database", "slab": {"atoms": 114, "thickness_A": 23.0, "surface_cell": {"a": 9.11, "b": 12.7, "gamma": 93.4}}}, "ground_state": {"method": "r²SCAN+rVV10", "program": "dft", "energy_above_hull_meV_per_atom": 0, "magnetic_order": "ferrimagnetic"}, "notes_on_the_results": {"notes": ["The slab, or the cell that it's set against, may not have kept the crystal's state of spins and orbitals. So its figures are unreliable, and none is given as a value.", "The remaining notes are on the crystal's structure and ground state.", "Its opposed V moments are equal, as in an antiferromagnet, and it counts as ferrimagnetic only because no symmetry relates their sites."], "on_the_method": {"known_error": "None applies, since it gives no value."}}, "run_times": {"this_property": ["The learned potential PET-OMat, first guess at the structure, which DFT may not use (38 atoms): 18 s on 4 vCPUs (Intel Xeon).", "The learned potential PET-OMat, screening and relaxations of candidate slabs, 4 runs: from 87 s (at most 96 atoms, 1 face) to 11 min (at most 200 atoms, 6 faces) on 16 vCPUs (AMD EPYC), summing to 19 min.", "r²SCAN+rVV10 relaxation in a fixed cell, 10 runs (spin-polarised, cell with vacuum): from 2.2 min (114 atoms, 6 k-points, 2 steps) to 4.2 min (114 atoms, 9 k-points, 6 steps) on 16 vCPUs (AMD EPYC), summing to 34 min.", "r²SCAN+rVV10 single point, 18 runs (spin-polarised): from 32 s (76 atoms, 2 k-points, cell with vacuum) to 3.6 min (114 atoms, 12 k-points, cell with vacuum) on 16 vCPUs (AMD EPYC), summing to 34 min.", "r²SCAN+rVV10 single point with band energies, 7 runs (spin-polarised): from 17 s (38 atoms, 12 k-points, bands at 1 k-point) to 8.2 min (114 atoms, 12 k-points, bands at 14 k-points, cell with vacuum) on 16 vCPUs (AMD EPYC), summing to 33 min.", "HSE06 single point with band energies (38 atoms, 8 k-points, bands at 1 k-point, spin-polarised): 67 s on 32 vCPUs (AMD EPYC).", "HSE06 single point, 4 runs (76 atoms, spin-polarised, cell with vacuum): from 54 min (2 k-points) to 3.6 h (4 k-points) on 32 vCPUs (AMD EPYC), summing to 8.0 h.", "HSE06 single point, unfinished (76 atoms, 4 k-points, spin-polarised, cell with vacuum): 5.0 h on 32 vCPUs (AMD EPYC).", "Together these used 448 vCPU-hours.", "These runs were for 5 cuts of its faces together."]}}